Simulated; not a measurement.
{"step": "WCl* → W* + Cl*", "covered_by": "Si*, 15 in the cell, or 12.1 a nm²", "face": "tetragonal WSi₂(112)", "about": "Part of a network of reactions for the thermal atomic layer deposition of WSi2 on itself. The slab was cut from the crystal at rev-vdW-DF2's lattice (a = 3.226, c = 7.858 Å), and is 8.4 Å thick, with its lowest 57% of atoms held and Si outermost. In rev-vdW-DF2 it had the lowest surface energy of 19 endings of 9 low-index faces that aren't polar, each in its smallest cell, at chemical potentials midway between those of the film's equilibria with its two neighbouring solids. In rev-vdW-DF2's tests of this slab with Cl, CO and an adatom, a finer k-mesh than the energies' moved an energy of adsorption by up to 0.005 eV (0.3%), a wider cell (where the site was the same) by 0.04 eV (2.4%), and more held layers by 0.09 eV (5.5%), where the percentages are of those energies' mean size. Its outer atoms shift off their symmetric places, in patterns that lie within 0.02 eV a cell of one another. The film is taken to be this form of the crystal, though it may grow in another, or be amorphous.", "method": "Plane-wave PAW DFT in our DFT code. rev-vdW-DF2 made the structures and vibrations, from starts that learned potentials proposed, and r²SCAN+rVV10, optB88-vdW and RPBE are single points on those structures. optB88-vdW is close kin to rev-vdW-DF2, so their agreement shows little. RPBE has no dispersion, so it binds large fragments too weakly, to the slab and to each other. A star marks what is adsorbed. Energies are electronic, with no zero-point energy unless they say so. PET-MAD ran with D3 dispersion. The slab is W24Si60, with its lowest 48 atoms held, in a cell of 1.24 nm² by 25 Å, with a dipole correction. Its k-mesh is 2×2 shifted for structures and 3×3 for energies, which are extrapolated from a Gaussian smearing of 0.2 eV. Each energy had a search for lower electronic states. rev-vdW-DF2's also tested for a magnet, and the other methods have spin only where it found one. In a bond or a structure the slab's atoms are marked (s) and the layer's (l), and z is from the slab's highest atom under the layer alone. Atoms count as bonded within 1.22 times the sum of their covalent radii plus 0.1 Å, and hollows of different stacking aren't told apart. Wavenumbers are with the slab held still, so by the reduced mass the stretch of a bond to one of its atoms is too low, by up to about half where that atom is much the lighter. The layer is held still too, so the stretch of a heavy atom's bond to one of its light atoms can be several times too low. The layer serves as the surface. Its atoms stay near their places in the lowest arrangement found in which all touch the slab, and none of the slab's moves by over about 1.8 Å. Each energy is taken against that layer alone. Whatever the equation names is added to the whole layer. Whether such a layer would form, or last at a process's temperature, isn't tested here. Each reactant and product is at its lowest found, in a cell of its own with the whole layer.", "the_layer_alone_in_rev-vdW-DF2": {"copies_by_their_bonds": {"Si to 1 Si": 9, "Si to 3 Si and 1 W": 6}, "contacts_of_bonding_length_between_copies": {"Si–Si": 30}}, "search": "The learned potential PET-MAD began 18 scans and 40 guesses with the bonds half made, and refined the lowest. DFT tried 2 of its lowest paths, and a lower one may exist. Moves between sites are taken to be faster than the step.", "known_errors": ["Against 15 barriers of small molecules on Ru, Rh, Ir and NiAl, derived from measurements (three are those of functionals that match molecular beams, one of them RPBE), the mean absolute error was 0.41 eV (46% of the mean size) in rev-vdW-DF2, 0.50 (55%) in r²SCAN+rVV10, 0.35 (39%) in optB88-vdW and 0.16 (18%) in RPBE. On average rev-vdW-DF2 put the 7 from the gas 0.56 eV (77%) too low, the 5 splittings on the surface 0.29 eV (31%) too low and the 3 recombinations 0.28 eV (22%) too high. In rev-vdW-DF2, 29 differences between them of over 0.2 eV (0.87 on average) were 58% off, and 86% had the right sign. So rev-vdW-DF2 missed our pass mark (0.2 eV and 25%, with differences under 50% off and 85% right in sign). RPBE met it. Trends between faces are barely tested. No measured case had a halogen, a precursor or a large ligand, or was on Mo or a silicide.", "In all 26 whole reactions that were checked against tabulated enthalpies (of metal halides, carbonyls and RuO₄), all four methods put the way from the gaseous precursor to the film too far uphill, by a mean 1.6 to 1.9 eV a molecule (47% to 57% of the mean size). Their spread doesn't show this error, and how it's shared among the steps is unknown.", "That check is of clean faces. Among spectators only two values were checked, water's binding among O on Ru and CO's barrier to burning among O on Rh (with 0.44 of a layer, against the measured 0.5), and the mean absolute error was 0.18 eV (20% of the mean size) in rev-vdW-DF2, 0.33 (37%) in r²SCAN+rVV10, 0.18 (21%) in optB88-vdW and 0.27 (30%) in RPBE. These are too few for a pass.", "A lower arrangement may exist. A fragment that is no step's reactant has seldom had such a start.", "Of 161 random states and tops on covered faces, a search twice as long from another seed found one lower by over 0.1 eV for 29 (18%), by 1.12 eV at most, and only a higher one for 25. It found one for 1 of the 2 that had none.", "In 14 random cases with no spin in the narrower cells, VASP's r²SCAN+rVV10 gave the saddles' heights over their two ends within 0.008 eV of this program's on average (1.0% of their mean size), and 0.04 eV at worst."], "outcome": "The top is a saddle that was converged on DFT's forces, with a negative curvature along its mode. DFT relaxations from its two sides gave the structures before and after it. Those could stop at 0.05 eV/Å, so either may be a shelf and no true minimum.", "top_above_the_reactants_eV": {"covered": {"rev-vdW-DF2": 0.49, "r²SCAN+rVV10": 0.4, "optB88-vdW": 0.47, "RPBE": 0.41, "range": "0.09 eV, 20% of their mean size (0.09 eV without RPBE)"}, "clean": {"rev-vdW-DF2": 1.38, "r²SCAN+rVV10": 1.53, "optB88-vdW": 1.37, "RPBE": 1.49}}, "top_above_the_products_eV": {"covered": {"rev-vdW-DF2": 0.7, "r²SCAN+rVV10": 0.8, "optB88-vdW": 0.82, "RPBE": 0.75, "range": "0.12 eV, 16% of their mean size (0.12 eV without RPBE)"}, "clean": {"rev-vdW-DF2": 0.42, "r²SCAN+rVV10": 0.51, "optB88-vdW": 0.42, "RPBE": 0.5}}, "reaction_energy_eV": {"covered": {"rev-vdW-DF2": -0.21, "r²SCAN+rVV10": -0.4, "optB88-vdW": -0.35, "RPBE": -0.34, "range": "0.19 eV, 58% of their mean size (0.19 eV without RPBE)", "signs": "agree"}, "clean": {"rev-vdW-DF2": 0.96, "r²SCAN+rVV10": 1.02, "optB88-vdW": 0.95, "RPBE": 0.99}}, "rise_of_the_top_from_the_clean_face_eV": {"rev-vdW-DF2": -0.69, "r²SCAN+rVV10": -0.79, "optB88-vdW": -0.62, "RPBE": -0.34, "range": "0.45 eV, 74% of their mean size (0.17 eV without RPBE)", "signs": "agree"}, "rates": {"about": "By transition-state theory, at kT/h over the highest in free energy of the top and the two sides, with no tunnelling, diffusion or count of equivalent paths. Where two fragments meet, a constant is per site, and is to be multiplied by both coverages. The adsorbate's atoms vibrate harmonically on a rigid slab, with imaginary modes and those under 50 cm⁻¹ raised to that, which understates the entropy of what is loosely bound. They leave out the layer's own vibrations and the entropy of its arrangements.", "°C": [200, 300, 400], "forward": {"rev-vdW-DF2_zero_point_change_to_the_top_eV": -0.01, "rev-vdW-DF2_prefactor_over_the_top_at_300_°C_per_s": "2.5e+12", "log10_rate_constant_per_s": {"rev-vdW-DF2": [7.2, 8.2, 8.8], "r²SCAN+rVV10": [8.2, 8.9, 9.4], "optB88-vdW": [7.5, 8.4, 9.0], "RPBE": [8.1, 8.9, 9.4], "range": [1.0, 0.7, 0.6], "range_without_RPBE": [1.0, 0.7, 0.6]}}, "backward": {"rev-vdW-DF2_zero_point_change_to_the_top_eV": -0.01, "rev-vdW-DF2_prefactor_over_the_top_at_300_°C_per_s": "4.0e+12", "log10_rate_constant_per_s": {"rev-vdW-DF2": [5.3, 6.6, 7.5], "r²SCAN+rVV10": [4.1, 5.6, 6.7], "optB88-vdW": [4.0, 5.5, 6.6], "RPBE": [4.7, 6.1, 7.1], "range": [1.3, 1.1, 0.9], "range_without_RPBE": [1.3, 1.1, 0.9]}}}, "in_rev-vdW-DF2": {"apart": {"WCl*": "W to 7 Si and 2 W", "W*": "W to 9 Si and 2 W", "Cl*": "Cl to 1 Si"}, "along_the_path": {"before": {"eV_against_the_top_on_the_structures_mesh": -0.47, "parting_W1–Cl2_Å": 2.42, "bonded": "W to 7 Si and 2 W"}, "top": {"eV_against_the_top_on_the_structures_mesh": 0.0, "parting_W1–Cl2_Å": 3.22, "bonded": "W to 7 Si and 2 W; Cl to 1 Si"}, "after": {"eV_against_the_top_on_the_structures_mesh": -0.43, "parting_W1–Cl2_Å": 5.11, "bonded": "W to 7 Si and 2 W; Cl to 1 Si"}}, "at_the_top": {"bonds_to_the_slab_Å": {"W1–Si(s)": [2.46, 2.52, 2.53, 2.54, 2.59], "W1–Si(l)": [2.55, 2.76], "W1–W(s)": [3.16, 3.36], "Cl2–Si(l)": [2.2]}, "bader_charge_e": -0.56, "bader_charges_e": {"W1": 0.14, "Cl2": -0.7}, "work_function_eV": {"the_layer_alone": 5.06, "with_it": 4.95}, "wavenumbers_cm-1": "78i 86 138 146 161 247", "structure_Å": "W1 0.00 0.00 0.57; Cl2 0.50 2.14 2.93; Si(s) -0.09 0.13 -1.97; W(s) -0.94 2.58 -1.36; W(s) 2.39 -0.66 -1.40; Si(s) -1.68 -1.53 -0.67; Si(s) 1.44 1.72 -0.57; Si(s) -2.36 0.76 0.04; Si(s) 0.74 -2.23 -0.17; Si(l) 0.54 -2.10 2.28; Si(l) 2.40 -0.54 1.22; Si(l) -0.17 4.04 2.06"}}, "doubts": ["Some of these results are doubtful; see the notes after them."], "notes_on_the_results": {"doubts": ["W* moves distant atoms of the slab or the layer by up to 0.82 Å, so its energy may include a change of the face itself.", "Cl* moves an atom of the slab or the layer by 1.19 Å, so it doesn't simply lie on the face as that was cut.", "The top moves an atom of the slab or the layer by 0.84 Å, so it doesn't simply lie on the face as that was cut."]}, "run_times": ["a search for a fragment's layers with the learned potential PET-MAD (113 atoms): 3,032 s on 16 vCPUs (AMD EPYC).", "anneals by molecular dynamics, and relaxations with a learned potential, and not DFT (99 atoms): 115 s on one shared H100.", "relaxations with a learned potential, and not DFT (99 atoms): 2 s on one shared H100.", "rev-vdW-DF2 relaxation of a slab in our DFT code, 5 runs (99 atoms): 89 to 121 s each on 16 vCPUs (AMD EPYC).", "rev-vdW-DF2 single point on a slab in our DFT code, with a search for lower electronic states, 3 runs (99 to 101 atoms): 16 to 368 s each on 16 vCPUs (AMD EPYC).", "a search for a fragment's poses with the learned potential PET-MAD (101 atoms): 269 s on 16 vCPUs (AMD EPYC).", "a search for a step's saddles with the learned potential PET-MAD (101 atoms): 538 s on 16 vCPUs (AMD EPYC).", "rev-vdW-DF2 search for a saddle and its ends in our DFT code, with the learned potential PET-MAD choosing the steps (101 atoms): 693 s on 16 vCPUs (Intel Xeon).", "r²SCAN+rVV10 single point on a slab in our DFT code, with a search for lower electronic states, 2 runs (99 to 101 atoms): 166 to 185 s each on 16 vCPUs (AMD EPYC).", "optB88-vdW single point on a slab in our DFT code, with a search for lower electronic states, 2 runs (99 to 101 atoms): 54 to 168 s each on 16 vCPUs (AMD EPYC, Intel Xeon).", "RPBE single point on a slab in our DFT code, with a search for lower electronic states, 2 runs (99 to 101 atoms): 29 to 40 s each on 16 vCPUs (AMD EPYC, Intel Xeon).", "rev-vdW-DF2 force constants of an adsorbate by finite differences in our DFT code (101 atoms): 126 s on 16 vCPUs (AMD EPYC)."]}